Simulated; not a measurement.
{"formula": "Ba2TiSe3S", "space_group": "Immm", "property": "Bader charges", "method": {"name": "r²SCAN+rVV10, with Bader's analysis of the density", "program": "our DFT code", "known_error": "In our tests on over 100 crystals, our DFT code's and VASP's mean charges of an element differed by 0.01 e in the median, and by about 0.3 e at most, in perchlorates, where our DFT code's match a calculation with all the electrons."}, "notes": ["Sites are numbered by element in the order of the structure's list, and are given only where an element's atoms differ by 0.05 e or more.", "A Bader charge is not an oxidation state: in a salt it's usually smaller, and in an alloy it also counts how the atoms share the space.", "Our own script averages the atoms' charges, and gives any maximum of the density on a bond between two like atoms of a non-metal or metalloid to those atoms.", "Electrons between the atoms, as in an electride, count as an atom's unless the density has a maximum there."], "caution": "The crystal's structure or ground state is in some doubt; see the notes after the results.", "structure": {"cell": {"a": 4.757, "b": 4.969, "c": 16.338}, "sites": [["Ba", "4i", 0, 0, 0.3589], ["Ti", "2a", 0, 0, 0], ["Se", "2d", 0.5, 0, 0.5], ["Se", "4i", 0, 0, 0.1612], ["S", "2b", 0, 0.5, 0.5]], "relaxed_in": "r²SCAN+rVV10", "starting_structure": "a calculated one from the Alexandria database"}, "values": {"mean_charges_e": {"Ba": 1.47, "Ti": 1.79, "Se": -1.19, "S": -1.16}, "charges_of_unlike_sites_e": {"Se1": -1.1, "Se2": -1.24}, "mean_basin_volumes_Å3": {"Ba": 27.0, "Ti": 9.3, "Se": 34.9, "S": 25.2}}, "ground_state": {"method": "r²SCAN+rVV10", "program": "our DFT code", "energy_above_hull_meV_per_atom": 25, "magnetic_order": "none"}, "notes_on_the_results": {"notes": ["The remaining notes are on the crystal's structure and ground state.", "The ground state's bands, in r²SCAN+rVV10, touch or overlap only slightly, and that functional can close a real gap."]}, "run_times": {"this_property": ["Our DFT code, r²SCAN+rVV10 single point with Bader charges (7 atoms, 480 k-points): 33 s on 4 vCPUs (AMD EPYC)."]}}